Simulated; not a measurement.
{"formula": "Mg3BN3", "space_group": "P6_3/mmc", "property": "point defect", "of": {"defect": "Si on B's site"}, "method": {"name": "HSE06 supercell at one k-point, with the atoms held where r²SCAN left them after a search in PBEsol, and corrected for its size", "program": "VASP 6.6.1, with our DFT code for the band gap and the permittivities, and pydefect 0.10.1 for the correction", "known_error": "Twenty donors' levels were 0.13 eV from measured ones on average, but the eight deeper than 0.1 eV were 0.3 off and the worst 1.2."}, "notes": ["Charges from +1 to −1 were calculated, in a supercell of 126 atoms whose images lie 10.6 Å apart. There, at one mean-value k-point, away from Γ, VASP relaxed seven defect structures with PBEsol, and then, with r²SCAN, the best at each charge that the defect held. A relaxation stops, often at its first step in the second functional, once it is predicted to gain under 4 meV more in the first or 8 meV in the second, and that gain is counted. One that runs out of steps may have up to 50 meV left. The size correction (after Kumagai and Oba) uses a static permittivity of 6.3 to 13.6 by axis.", "Only the nearest neighbours are listed, so longer bonds may be left out.", "The remaining notes are on the crystal's structure and ground state.", "The gap in r²SCAN is typically 20 to 30% too narrow, by our tests."], "caution": "Some of these results are doubtful; see the notes after them.", "values": {"host_band_gap_eV": 2.53, "stable_charges": [1, 0, -1], "transition_levels": [{"charges": "+1/0", "above_valence_band_eV": 0.45, "below_conduction_band_eV": 2.08}, {"charges": "0/-1", "above_valence_band_eV": 1.4, "below_conduction_band_eV": 1.14}]}, "structure": {"cell": {"a": 3.535, "c": 16.006}, "sites": [["Mg", "2b", 0, 0, 0.25], ["Mg", "4f", "1/3", "2/3", 0.1227], ["B", "2a", 0, 0, 0], ["N", "2c", "1/3", "2/3", 0.25], ["N", "4e", 0, 0, 0.0837]], "relaxed_in": "r²SCAN", "starting_structure": "a measured one from the Crystallography Open Database"}, "ground_state": {"method": "r²SCAN", "program": "our DFT code", "energy_above_hull_meV_per_atom": 16, "magnetic_order": "none"}, "notes_on_the_results": {"notes": ["VASP then ran HSE06 on three of the defect's structures and on the perfect cell, with the atoms held. Those are the states that were stable in r²SCAN or might become so, and the hybrid hasn't tested any other charge. The valence-band top is the perfect cell's highest level, moved by r²SCAN's step from its k-point to the true top, and the gap of 2.5 eV is HSE06's by our DFT code.", "As the Fermi level rises through the gap, the defect's charge goes from +1 to 0, then −1. (+1/0) lies 0.45 eV above the valence-band top and 2.08 eV below the conduction-band bottom. (0/−1) lies 1.40 eV above the valence-band top and 1.14 eV below the conduction-band bottom.", "Counting from the valence-band top, the study from r²SCAN's energies, in the same gap, has (+1/0) at 0.53 eV; (0/−1) at 1.52 eV.", "At a charge of +1, it has 2 N at 1.59 Å, where B had 2 N at 1.34 Å. At a charge of 0, with one unpaired electron and 73% of the atoms' spin on one Si and two N, it has 2 N at 1.63 Å, where B had 2 N at 1.34 Å, and lies 0.4 Å off the site. At a charge of −1, it has 2 N at 1.66 Å, where B had 2 N at 1.34 Å, and lies 0.7 Å off the site.", "HSE06 often makes so wide a gap too narrow, by a few tenths of an eV or, in the widest, by over 2 eV, so levels may lie further from one edge or both than is given, and one just inside the true gap may be missed.", "The remaining notes are on the crystal's structure and ground state.", "Only estimates put some other structures of this formula higher, so one may still be lower. They rest partly on a stored DFT result in our DFT code's r²SCAN+rVV10, shifted by a fit to the scale of our DFT code's r²SCAN, and partly on a structure that a learned potential relaxed, and DFT didn't."]}, "run_times": {"this_property": ["Our DFT code, r²SCAN single point (14 atoms, 98 k-points): 6 s on 4 vCPUs (AMD EPYC).", "Our DFT code, HSE06 single point (14 atoms, 98 k-points): 17 s on 16 vCPUs (AMD EPYC).", "Our DFT code, r²SCAN single point with band energies (14 atoms, 128 k-points, bands at 4 k-points): 8 s on 4 vCPUs (AMD EPYC).", "Our DFT code, r²SCAN DFPT Γ-point phonons, permittivity and Born charges with their ground state (14 atoms, 128 k-points, further k-points of its own for the field's response): 18 s on 16 vCPUs (AMD EPYC).", "pydefect, finite-size charge corrections, 8 runs: 2 to 5 s each on 4 vCPUs (AMD EPYC), summing to 28 s.", "Its runs, timed or not, include those on the perfect crystal, and the semilocal search for the defect's structures."]}}